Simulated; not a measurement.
{"formula": "LaScMoO6", "space_group": "P312", "property": "electric field gradients and quadrupole couplings", "method": {"name": "r²SCAN", "program": "dft", "known_error": "In our tests on 74 crystals, 83 quadrupole couplings of various elements lay typically 10% from the measured ones, and within 25% four times in five, though small ones can be far off."}, "notes": ["The gradients are for atoms at rest. Vzz is the tensor's principal value of largest size. A coupling is the size of eQVzz/h, for the isotope's tabulated quadrupole moment Q (Stone, IAEA, INDC(NDS)-0833, 2021).", "The remaining notes are on the crystal's structure and ground state.", "The gap in r²SCAN is typically 20 to 30% too narrow, by our tests."], "structure": {"cell": {"a": 5.301, "c": 5.112}, "sites": [["La", "1a", 0, 0, 0], ["Sc", "1d", "1/3", "2/3", 0.5], ["Mo", "1f", "2/3", "1/3", 0.5], ["O", "6l", 0.3808, 0.0236, 0.7123]], "relaxed_in": "r²SCAN", "starting_structure": "a calculated one from the Alexandria database"}, "values": {"sites": {"La": {"Vzz_1e21_V_per_m2": -3.73, "asymmetry": 0.0, "isotope": "139La", "quadrupole_coupling_size_MHz": 18.6, "highest_NQR_line_MHz": 3.98}, "Sc": {"Vzz_1e21_V_per_m2": 1.08, "asymmetry": 0.0, "Vzz_axis": "along c", "isotope": "45Sc", "quadrupole_coupling_size_MHz": 5.77, "highest_NQR_line_MHz": 1.24}, "Mo": {"Vzz_1e21_V_per_m2": 0.52, "asymmetry": 0.0, "isotope": "95Mo", "quadrupole_coupling_size_MHz": 0.275, "highest_NQR_line_MHz": 0.082}, "O": {"Vzz_1e21_V_per_m2": 1.33, "asymmetry": 0.67, "isotope": "17O", "quadrupole_coupling_size_MHz": 0.823, "highest_NQR_line_MHz": 0.23}}}, "ground_state": {"method": "r²SCAN", "program": "dft", "energy_above_hull_meV_per_atom": 66, "magnetic_order": "none"}, "run_times": {"this_property": ["r²SCAN single point with electric field gradients (9 atoms, 392 k-points): 12 s on 4 vCPUs (AMD EPYC)."]}}